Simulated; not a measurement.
{"material": "amorphous N₅₅Si₄₅ at 2.986 g/cm³", "family": "covalent amorphous films", "design": {"base": "Si", "second": "N", "second_percent": 55, "third": null, "third_percent": 0, "fourth": null, "fourth_percent": 0, "packing": 99}, "nominal_atomic_percent": {"N": 55.0, "Si": 45.0}, "method": "One cell of this glass, which learned potentials quenched from the melt and DFT then relaxed. One cell's values scatter about the glass's. Springs hindered gas molecules from forming while it was hot, and where there is Si they also hinder any O from bonding to C or H. The density is an input. So fast a quench leaves far more dangling bonds than a real film has, and the composition may really crystallise or unmix. VASP then calculated the cells in r²SCAN+rVV10 at one k-point, without spin. A cell counts as relaxed if no force is over 0.15 eV/Å. A learned potential proposes how the ions follow a strain or a field, and directions in which it slides are pinned. That can leave one cell's modulus a fifth too high. The moduli are Voigt's averages, an upper bound. Neighbours are counted within 0.4 Å of the sum of their covalent radii but not across four-membered rings, and their means are over the atoms other than hydrogen. The mean bond length averages each kind of bond's median, and leaves out bonds to hydrogen. The formation energy is from the elements' crystals and molecules, whose runs had their own cutoff and k-meshes, with no correction. The electrons' responses are plain r²SCAN's. The spectrum is of independent electrons on a finer mesh, with the empty bands raised by HSE06's shift. The index is at 633 nm, from ε∞ in a finite field, with that spectrum's dispersion. A defect's absorption can pull a cell's index below √ε∞.", "check_against_measurements": {"summary": "Against measurements on deposited films, at their measured densities, this method's mean error, and its root-mean-square error in a change, were: Young's modulus 15% high and 31% (9 cases, and 4 with no value); index 31% high and 76% (10 cases, and 7 with no value); dielectric constant κ 4% low and 23% (13 cases, and 1 with no value). Over amorphous materials of all sorts, they were 1% high and 2% for 50 bond lengths, and 1% high and 13% for 53 coordination numbers. The index did no better than predicting no change. No formation energy or thermal conductivity was compared.", "properties": {"Young's modulus": {"bar": "missed, with an error in a change of 31%, against a bar of 22% and 143% for predicting no change", "least_change_taken_as_resolved": "37%"}, "dielectric constant κ": {"bar": "missed, with an error in a change of 23%, against a bar of 15% and 40% for predicting no change", "least_change_taken_as_resolved": "27%"}, "mean bond length": {"bar": "missed, with an error in a change of 2.7% among films, against a bar of 2% and 22% for predicting no change", "least_change_taken_as_resolved": "4%"}, "mean coordination number": {"bar": "missed, with an error in a change of 13% (15% among films), against a bar of 10% and 69% for predicting no change", "least_change_taken_as_resolved": "17%"}}, "failed": {"refractive index": "an error in a change of 76%, against a bar of 3.5% and 18% for predicting no change"}}, "atoms_in_the_cell": {"N": 56, "Si": 46}, "density_g_per_cm3": 2.986, "youngs_modulus_gpa": 284.724, "mean_coordination": 3.431, "mean_bond_length_angstrom": 1.786, "formation_energy_ev_per_atom": -1.04, "pressure_gpa": -8.006, "static_dielectric_constant": 7.439, "refractive_index": 2.242, "bulk_modulus_gpa": 169.313, "shear_modulus_gpa": 116.716, "electronic_dielectric_constant": 4.65, "hse06_gap_between_levels_at_gamma_ev": 1.713, "failures": [], "structure_from_the_learned_potential": {"cubic_cell_side_angstrom": 10.491, "positions_angstrom": {"N": [[5.28, 0.485, 6.238], [5.493, 5.662, 7.064], [10.448, 8.844, 0.185], [7.446, 4.393, 0.242], [0.327, 9.454, 7.222], [1.797, 0.363, 10.145], [8.4, 5.252, 7.765], [1.558, 0.094, 4.979], [1.026, 3.922, 6.351], [6.562, 8.132, 3.058], [0.794, 2.719, 9.11], [4.594, 10.44, 8.992], [4.592, 7.094, 4.847], [8.661, 7.869, 8.06], [3.003, 8.905, 0.985], [8.482, 9.864, 1.668], [5.953, 4.742, 4.04], [9.581, 0.541, 9.347], [5.833, 8.43, 7.617], [2.378, 4.738, 8.749], [5.642, 9.753, 1.078], [10.307, 1.471, 6.575], [7.453, 6.66, 5.266], [6.267, 1.766, 10.35], [6.449, 6.465, 9.539], [3.505, 2.442, 9.78], [9.526, 7.977, 3.558], [0.49, 2.65, 3.927], [6.524, 0.328, 3.546], [1.872, 7.885, 4.513], [3.225, 8.95, 6.648], [2.704, 0.948, 7.359], [10.186, 6.793, 6.003], [7.388, 9.588, 9.645], [0.821, 7.117, 8.684], [3.963, 1.668, 4.542], [9.347, 0.391, 4.073], [3.982, 3.403, 6.845], [8.975, 4.448, 5.05], [6.804, 2.882, 7.142], [3.995, 9.516, 3.424], [1.47, 6.53, 0.852], [7.946, 10.475, 7.109], [2.703, 6.196, 6.776], [4.207, 6.565, 2.099], [8.016, 5.763, 2.671], [3.746, 7.011, 9.41], [9.874, 4.36, 1.453], [4.968, 4.148, 0.929], [9.119, 6.499, 10.415], [4.175, 1.392, 1.768], [0.767, 5.45, 3.636], [8.095, 2.774, 3.046], [0.972, 9.743, 2.487], [1.889, 3.815, 1.203], [0.09, 1.694, 1.317]], "Si": [[3.229, 7.168, 0.729], [5.948, 4.818, 10.05], [7.809, 2.747, 10.219], [4.868, 7.71, 3.267], [0.213, 4.147, 4.728], [9.185, 2.733, 1.58], [7.734, 4.369, 3.716], [8.323, 3.473, 7.993], [7.851, 1.353, 4.084], [7.423, 9.064, 8.003], [4.657, 9.661, 7.413], [1.86, 10.079, 6.617], [2.058, 9.446, 3.802], [2.139, 3.539, 9.926], [0.2, 7.201, 10.303], [3.852, 1.787, 6.279], [10.314, 7.806, 7.427], [8.726, 5.806, 6.124], [3.502, 2.463, 3.051], [0.188, 1.188, 4.866], [5.294, 6.918, 8.373], [3.122, 0.913, 9.107], [8.944, 9.769, 10.446], [6.015, 0.052, 10.076], [5.023, 0.319, 4.388], [1.348, 2.445, 2.335], [0.053, 2.946, 7.48], [1.417, 9.581, 0.782], [0.916, 5.115, 1.822], [3.114, 7.445, 5.698], [0.386, 1.387, 10.091], [0.344, 7.03, 4.375], [8.559, 5.366, 1.095], [9.634, 0.225, 7.574], [4.702, 4.673, 2.596], [5.479, 3.999, 7.679], [2.544, 4.453, 7.032], [7.913, 7.186, 3.635], [4.108, 10.118, 1.687], [4.772, 2.458, 0.481], [9.725, 9.617, 2.925], [7.024, 1.329, 6.359], [8.131, 6.446, 8.986], [5.83, 5.977, 5.365], [6.862, 9.65, 2.274], [2.38, 6.419, 8.488]]}}, "structure_relaxed_by_dft": {"cubic_cell_side_angstrom": 10.491, "positions_angstrom": {"N": [[5.304, 0.487, 6.253], [5.49, 5.653, 7.095], [10.428, 8.88, 0.142], [7.424, 4.406, 0.294], [0.326, 9.454, 7.219], [1.741, 0.431, 10.097], [8.404, 5.244, 7.794], [1.546, 0.071, 4.966], [1.039, 3.929, 6.348], [6.618, 8.159, 3.111], [0.778, 2.785, 9.086], [4.583, 10.444, 8.994], [4.638, 7.07, 4.797], [8.655, 7.856, 8.076], [2.942, 9.004, 0.845], [8.49, 9.877, 1.668], [6.041, 4.556, 4.266], [9.556, 0.584, 9.319], [5.839, 8.436, 7.617], [2.419, 4.758, 8.734], [5.672, 9.718, 1.069], [10.308, 1.491, 6.558], [7.473, 6.65, 5.307], [6.267, 1.756, 10.372], [6.429, 6.464, 9.564], [3.505, 2.452, 9.761], [9.539, 7.98, 3.578], [0.553, 2.654, 3.916], [6.509, 0.33, 3.544], [1.888, 7.886, 4.495], [3.248, 8.94, 6.613], [2.714, 0.922, 7.349], [10.196, 6.797, 6.012], [7.396, 9.611, 9.621], [0.799, 7.104, 8.685], [3.923, 1.579, 4.545], [9.354, 0.408, 4.071], [3.99, 3.372, 6.853], [9.023, 4.423, 5.093], [6.816, 2.851, 7.215], [3.979, 9.52, 3.409], [1.466, 6.552, 0.84], [7.966, 10.455, 7.079], [2.714, 6.195, 6.741], [4.372, 6.98, 1.81], [7.998, 5.742, 2.744], [3.728, 7.075, 9.335], [9.874, 4.38, 1.46], [4.92, 4.094, 1.022], [9.096, 6.513, 10.459], [4.123, 1.257, 1.665], [0.74, 5.465, 3.635], [8.12, 2.761, 3.062], [0.964, 9.748, 2.468], [1.876, 3.803, 1.195], [0.075, 1.723, 1.294]], "Si": [[3.263, 7.306, 0.634], [5.881, 4.867, 10.219], [7.754, 2.76, 10.26], [4.915, 7.68, 3.189], [0.241, 4.153, 4.722], [9.187, 2.764, 1.598], [7.725, 4.332, 3.807], [8.316, 3.483, 8.038], [7.844, 1.342, 4.084], [7.428, 9.057, 7.991], [4.653, 9.659, 7.418], [1.869, 10.056, 6.598], [2.076, 9.444, 3.774], [2.16, 3.56, 9.914], [0.188, 7.213, 10.316], [3.855, 1.761, 6.261], [10.303, 7.803, 7.434], [8.747, 5.794, 6.144], [3.542, 2.281, 2.983], [0.212, 1.19, 4.854], [5.288, 6.923, 8.381], [3.105, 0.923, 9.102], [8.931, 9.802, 10.438], [6.014, 0.04, 10.082], [5.004, 0.268, 4.376], [1.37, 2.425, 2.304], [0.05, 2.975, 7.464], [1.376, 9.658, 0.743], [0.947, 5.142, 1.819], [3.158, 7.422, 5.639], [0.35, 1.451, 10.058], [0.36, 7.036, 4.383], [8.536, 5.383, 1.157], [9.644, 0.235, 7.555], [4.444, 4.473, 2.835], [5.46, 3.99, 7.711], [2.569, 4.453, 7.015], [7.926, 7.186, 3.683], [4.106, 10.026, 1.628], [4.748, 2.447, 0.501], [9.729, 9.614, 2.935], [7.017, 1.307, 6.378], [8.111, 6.442, 9.027], [5.851, 5.914, 5.379], [6.87, 9.638, 2.274], [2.37, 6.436, 8.453]]}}, "run_times": ["melt and quenches on learned NEPs in LAMMPS, and an anneal on PET-MAD-S 1.6, 6 runs (98 to 102 atoms): 5,538 to 5,857 s each on 4 vCPUs (AMD EPYC).", "r²SCAN+rVV10 relaxation in VASP, 6 runs (98 to 102 atoms): 593 to 1,801 s each on 16 vCPUs (AMD EPYC, Intel Xeon).", "r²SCAN response to a field in VASP, 4 runs (98 to 102 atoms): 484 to 948 s each on 16 vCPUs (AMD EPYC, Intel Xeon).", "r²SCAN+rVV10 force constants in VASP, 4 runs (98 to 102 atoms): 417 to 760 s each on 16 vCPUs (AMD EPYC, Intel Xeon).", "r²SCAN+rVV10 elastic constants in VASP, 6 runs (98 to 102 atoms): 549 to 1,210 s each on 16 vCPUs (AMD EPYC, Intel Xeon).", "HSE06 levels in VASP, 4 runs (98 to 102 atoms): 68 to 138 s each on 16 vCPUs (AMD EPYC, Intel Xeon).", "r²SCAN optical spectrum in VASP, 4 runs (98 to 102 atoms): 280 to 615 s each on 16 vCPUs (AMD EPYC, Intel Xeon)."]}